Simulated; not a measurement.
{"formula": "SrAgPoF", "space_group": "P4/nmm", "property": "band gap", "method": {"name": "HSE06, without phonons or spin–orbit coupling, but for the values that name the coupling", "program": "dft", "known_error": "We have no test against measurement on compounds of Po or At, and in our tests on 56 of Tl, Pb or Bi, HSE06 without spin–orbit coupling missed the measured gap by 0.5 eV on average, and was usually too wide."}, "notes": ["The change that spin–orbit coupling makes to the gap is from HSE06 made self-consistent with it.", "The gap with the coupling is the one to compare with measurement.", "In our tests on 16 gaps under 4 eV, HSE06 with the coupling was 0.2 eV narrower than measured on average, and it can be 1 eV narrower in an ionic crystal.", "The remaining notes are on the crystal's structure and ground state.", "Nearly all the compounds of Po from which the hull is built are copies of like elements' compounds, so a missing competing phase is likelier than usual.", "The ground state's two gaps alone don't show whether spin–orbit coupling has inverted the bands."], "caution": "Some of these results are doubtful; see the notes after them.", "values": {"band_gap_eV": 1.28, "gap_type": "direct", "valence_top_at": "Γ", "conduction_bottom_at": "Γ", "least_direct_gap_eV": 1.28, "band_gap_with_spin_orbit_eV": 0.6, "least_direct_gap_with_spin_orbit_eV": 0.6}, "structure": {"origin_choice": 2, "cell": {"a": 4.394, "c": 9.935}, "sites": [["Sr", "2c", 0.25, 0.25, 0.3714], ["Ag", "2a", 0.75, 0.25, 0], ["Po", "2c", 0.25, 0.25, 0.7977], ["F", "2b", 0.75, 0.25, 0.5]], "relaxed_in": "r²SCAN", "starting_structure": "a calculated one, made by putting other elements into a structure from the Materials Project or the Crystallography Open Database, with its cell estimated from like compounds, by learned potentials and a fit to DFT's volumes"}, "ground_state": {"method": "r²SCAN", "program": "dft", "energy_above_hull_meV_per_atom": 15, "band_gap_eV": 1.03, "band_gap_with_spin_orbit_eV": 0.44, "magnetic_order": "none"}, "notes_on_the_results": {"notes": ["In so narrow a gap the coupling may have inverted the bands, which this calculation doesn't check."]}, "run_times": {"this_property": ["HSE06 single point with band energies (8 atoms, 72 k-points, bands at 2 k-points): 71 s on 16 vCPUs (Intel Xeon).", "HSE06+SOC single point (8 atoms, 72 k-points): 3.5 min on 16 vCPUs (Intel Xeon).", "Together these used 75 vCPU-minutes."]}}